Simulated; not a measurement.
{"formula": "Zr2Ni17", "space_group": "R-3m", "property": "relaxed structure and formation energy", "method": {"name": "r²SCAN", "program": "dft", "known_error": "On magnetic metals in our tests, it missed measured formation enthalpies by 0.08 eV per atom and volumes by 2% on average. Its competing phases and elements may have used any of our builds. Put on one zero, their energies agreed within 0.13 meV per atom in nine of ten, but about one magnetic run in fifty ended in another state."}, "notes": ["A learned potential took the relaxation's first steps, and DFT finished it. No distortion of lower symmetry was looked for, except any that an order of spins or orbitals brings, so the crystal may be unstable against one.", "The hull is built from a list of measured and predicted phases of these elements, in the same method. Most of those were relaxed by a learned potential and then loosely by DFT, which in a few left the potential's cell as it was.", "In our tests the cohesive energies of 22 transition metals missed by 0.4 eV per atom on average, and a compound carries its elements' errors in proportion.", "The states at the Fermi level are averaged over about 0.1 eV.", "A label such as Ni1 counts that element's sites, in the structure's order.", "The formation energy is relative to ω-Zr (lower in r²SCAN than its usual form) and ferromagnetic fcc Ni.", "Our list of phases has no other structure of this formula, so none was compared.", "r²SCAN can give a metal moments that are too large, or that the real one lacks, and can choose the wrong order."], "values": {"formation_energy_eV_per_atom": -0.146, "energy_above_hull_meV_per_atom": 44, "cohesive_energy_eV_per_atom": 4.91, "band_gap_eV": 0.0, "states_at_fermi_level_per_eV_per_atom": 1.01, "unenhanced_sommerfeld_coefficient_mJ_per_K2_per_mol_of_atoms": 2.39, "density_g_per_cm3": 8.79, "volume_Å3_per_atom": 11.73, "magnetic_order": "ferromagnetic", "kind_of_order_is_decided_in_this_method": true, "net_moment_μB_per_formula_unit": 7.28, "dimensions_of_bonding": 3, "is_polar": false, "nearest_neighbours_Å": {"Ni–Ni": 2.32, "Zr–Ni": 2.8}, "neighbours": {"Zr": "19 Ni at 2.80 to 3.10 Å", "Ni1": "13 Ni at 2.38 to 2.72 Å and 1 Zr at 2.80 Å", "Ni2": "10 Ni (4 at 2.33, 4 at 2.35 and 2 at 2.46 Å) and 2 Zr at 3.08 Å [icosahedron]", "Ni3": "10 Ni at 2.33 to 2.72 Å and 2 Zr at 2.83 Å", "Ni4": "9 Ni at 2.32 to 2.54 Å and 3 Zr (1 at 2.91, 1 at 3.01 and 1 at 3.10 Å) [distorted icosahedron]"}, "shortest_distances_of_other_pairs_Å": {"Zr–Zr": 3.85}, "lowest_mixture_of_other_formulas": [{"formula": "ZrNi5", "space_group": "F-43m", "share_of_atoms": 0.632, "formation_energy_eV_per_atom": -0.302, "structure_is_from": "the Materials Project"}, {"formula": "Ni", "share_of_atoms": 0.368}], "energy_above_that_mixture_meV_per_atom": 44}, "structure": {"cell": {"a": 8.081, "c": 11.826}, "sites": [["Zr", "6c", 0, 0, 0.3372], ["Ni", "6c", 0, 0, 0.1006], ["Ni", "9d", 0.5, 0, 0.5], ["Ni", "18f", 0.3023, 0, 0], ["Ni", "18h", 0.1647, 0.8353, 0.4875]], "relaxed_in": "r²SCAN", "before_relaxation": {"source": "a calculated one from the Alexandria database", "space_group": "R-3m", "cell": {"a": 8.159, "c": 11.971}, "sites": [["Zr", "6c", 0, 0, 0.3365], ["Ni", "6c", 0, 0, 0.1013], ["Ni", "9d", 0.5, 0, 0.5], ["Ni", "18f", 0.3026, 0, 0], ["Ni", "18h", 0.1645, 0.8355, 0.4872]]}}, "notes_on_the_results": {"notes": ["The relaxed crystal is itself among the listed phases, one from Alexandria."]}, "run_times": {"relaxation_and_ground_state": ["The learned potential PET-OMat, first guess at the structure, which DFT may not use (19 atoms): 8 s on 4 vCPUs (Intel Xeon).", "r²SCAN single point, 6 runs: from 18 s (19 atoms, 50 k-points, spin-polarised) to 2.1 min (19 atoms, 432 k-points, spin-polarised) on 4 vCPUs, summing to 5.7 min.", "r²SCAN single point (19 atoms, 500 k-points, spin-polarised): 4 s on one H100 GPU.", "r²SCAN relaxation, 3 runs (spin-polarised): from 4 s (19 atoms, 175 k-points, 5 steps) to 6 s (38 atoms, 6×6×6 k-mesh, 3 steps) on one H100 GPU, summing to 15 s.", "r²SCAN relaxation (38 atoms, 108 k-points, spin-polarised, 4 steps): 37 s on 16 vCPUs (AMD EPYC).", "r²SCAN single point, 3 runs (spin-polarised, light settings): from 43 s to 2.6 min (both of those: 19 atoms, 175 k-points) on one H100 GPU, summing to 5.5 min.", "r²SCAN single point, 7 runs (spin-polarised, light settings): from 79 s (19 atoms, 175 k-points) to 21 min (38 atoms, 98 k-points) on 4 vCPUs, summing to 42 min.", "r²SCAN single point (38 atoms, 98 k-points, spin-polarised, light settings): 44 s on 16 vCPUs (AMD EPYC).", "r²SCAN single point with band energies (19 atoms, 432 k-points, bands at 110 k-points, spin-polarised): 1.8 min on 16 vCPUs (Intel Xeon).", "Together these used 4.1 vCPU-hours and 5.8 min of an H100."]}}